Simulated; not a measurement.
{"material": "amorphous Zr₄₈Ta₂₅Si₁₆Y₁₁ oxide", "nominal_atomic_percent": {"O": 67.43, "Si": 5.21, "Ta": 8.14, "Y": 3.58, "Zr": 15.64}, "how_its_cells_were_made": "The learned potential PET-MAD-S 1.6 cooled 6 melts of about 101 atoms (starting temperature 3800 to 4500 K) at 83 to 99 K/ps, with its pressure corrected to DFT's, to 45% of their starting temperature, and then to 300 K in a few ps. VASP, in r²SCAN+rVV10 without spin, then relaxed each glass's atoms and volume at 0 K. Springs kept the hot anions from pairing. So fast a quench leaves more disorder than a real glass has, and the composition may really crystallise or unmix.", "cell": "Number 4 of 6. One cell's values scatter about the glass's.", "atoms_in_the_cell": {"O": 70, "Si": 6, "Ta": 8, "Y": 4, "Zr": 16}, "structure": {"method": "A learned potential's quench, last relaxed in r²SCAN+rVV10 by our DFT code.", "cubic_cell_side_angstrom": 11.078, "positions_angstrom": {"O": [[3.67, 8.06, 0.7], [9.55, 2.75, 4.8], [2.75, 6.4, 9.89], [6.6, 0.2, 4.3], [6.1, 9.19, 5.91], [10.59, 10.23, 7.94], [1.2, 7.71, 7.12], [7.14, 2.0, 6.2], [5.06, 3.48, 6.91], [1.53, 5.46, 4.3], [5.25, 5.45, 0.35], [8.2, 10.69, 6.4], [5.46, 0.64, 1.73], [4.63, 10.16, 7.88], [5.96, 4.5, 9.17], [0.97, 0.3, 1.45], [3.19, 3.84, 8.95], [4.0, 7.43, 4.06], [2.49, 2.02, 7.33], [7.44, 5.64, 2.01], [10.61, 1.24, 10.45], [7.76, 0.42, 11.03], [3.74, 0.93, 9.8], [10.65, 9.69, 3.19], [8.17, 5.65, 10.42], [6.57, 7.6, 0.43], [1.41, 10.94, 9.79], [5.31, 10.29, 10.51], [9.97, 6.25, 8.15], [4.61, 3.0, 0.6], [2.55, 5.15, 1.64], [9.69, 1.62, 1.87], [5.01, 4.82, 3.12], [10.14, 5.4, 5.46], [6.21, 1.29, 8.68], [9.78, 7.39, 3.72], [8.58, 2.66, 9.35], [0.35, 4.09, 8.77], [9.91, 3.69, 0.26], [8.31, 4.35, 7.55], [3.51, 10.52, 3.48], [1.36, 8.1, 4.14], [3.87, 5.18, 5.34], [0.55, 7.73, 1.7], [8.88, 7.9, 1.29], [6.24, 6.58, 6.21], [10.53, 9.78, 0.25], [4.54, 0.78, 5.62], [5.03, 7.57, 9.42], [7.88, 5.74, 4.58], [9.04, 0.27, 3.89], [2.15, 3.21, 5.32], [6.99, 2.78, 3.28], [1.66, 3.41, 0.05], [3.09, 9.17, 9.5], [7.14, 7.01, 8.32], [8.85, 8.08, 6.16], [9.06, 8.42, 9.71], [0.77, 1.12, 4.33], [1.09, 3.33, 2.84], [3.91, 7.63, 6.9], [2.0, 10.49, 6.52], [0.64, 8.09, 9.62], [10.95, 5.98, 10.77], [2.09, 5.4, 7.1], [6.84, 7.9, 3.13], [3.83, 2.28, 3.53], [10.15, 4.89, 2.95], [7.15, 2.78, 0.43], [6.97, 9.59, 8.38]], "Si": [[0.05, 8.14, 3.19], [3.59, 7.76, 10.23], [9.42, 5.82, 4.04], [0.38, 11.04, 11.02], [4.15, 10.48, 9.39], [7.46, 7.24, 1.75]], "Ta": [[5.62, 8.09, 7.39], [3.26, 3.83, 6.99], [6.46, 6.11, 9.98], [4.86, 0.71, 3.5], [10.39, 7.87, 11.0], [10.8, 0.5, 2.95], [8.92, 1.97, 0.08], [7.97, 1.8, 4.5]], "Y": [[2.95, 8.59, 2.58], [1.61, 2.16, 9.35], [8.01, 9.42, 4.53], [7.31, 9.44, 10.58]], "Zr": [[2.45, 6.86, 5.59], [8.4, 6.12, 6.68], [0.48, 4.5, 1.26], [5.65, 6.34, 4.31], [6.23, 4.06, 1.68], [1.31, 9.51, 8.1], [2.52, 0.98, 5.56], [6.78, 3.08, 7.98], [8.92, 9.29, 7.72], [0.9, 6.21, 8.6], [5.62, 1.32, 10.91], [3.44, 4.51, 10.91], [6.2, 0.08, 6.83], [9.56, 4.5, 9.36], [0.23, 3.8, 4.6], [3.04, 4.24, 3.52]]}}, "density": {"method": "The volume that VASP's r²SCAN+rVV10 gave after the learned potential's quench.", "known_error": "It was 4% from the measured density (root mean square) in 45 oxide glasses and dense films.", "g_per_cm3": 5.56}, "thermal_conductivity": {"method": "Calculated by the harmonic theory of Allen and Feldman, in r²SCAN+rVV10 without spin, by our plane-wave PAW DFT code. That relaxed the cell's atoms again at its volume, to 0.003 eV/Å, and found its force constants by perturbation theory, at 500 eV and Γ. They were interpolated to 4×4×4 wavevectors, with the long-ranged forces of the Born charges. A mode's diffusivity sums its couplings to the others by the heat flux, and we gave that sum's delta function a Gaussian's standard deviation of 1.1 meV, which is four spacings of the lower half of the modes. The modes have Bose–Einstein statistics, and the structure is frozen at every temperature. Anharmonicity, the long free paths of sound waves, any electrons' heat and a film's interfaces are left out.", "known_error": "It usually reads low, and it failed its check on films. For about 55 bulk oxide glasses at room temperature, it gave a median 0.8 of the measured value, and 0.65 to 1.1 for eight in ten. About a quarter of those were measured as diffusivities, which we multiplied by our own heat capacities. For 19 oxide and nitride films the median was 0.8 too, but that range was 0.5 to 1.6, and it predicted the changes between one laboratory's films no better than assuming none. In–Zn and In–Ga–Zn oxides read 0.45 to 0.75, and no oxide of Hf or Zr could be checked. Other temperatures are nearly unchecked, and the cold values can be much lower still, as Si₃N₄'s was at 100 K.", "at_300_k_w_per_m_k": 0.837, "along_x_y_and_z_at_300_k_w_per_m_k": [0.841, 0.798, 0.872], "by_temperature_w_per_m_k": {"100 K": 0.42, "150 K": 0.581, "200 K": 0.696, "250 K": 0.778, "300 K": 0.837, "400 K": 0.913, "500 K": 0.956, "600 K": 0.982}}, "dielectric_response": {"method": "Perturbation theory in r²SCAN+rVV10 by our DFT code, on a shifted 2×2×2 mesh, with the ions' part from the harmonic modes at Γ. One soft mode can dominate that part in a cell.", "known_error": "These weren't themselves checked against measurements. In 356 oxide cells both constants were a median 2% above those of a method in VASP, whose static constant erred by about 25% against measured oxides. That one was 1.6 to 1.8 times too high for five of nine films with much La or Zr, and only 0.4 to 0.6 of the four highest measured constants, those of Nb₂O₅, SrTa₂O₆, LaLuO₃ and a bismuth borate.", "electronic_dielectric_constant": 4.09, "static_dielectric_constant": 19.2, "mean_born_charges_e": {"O": -2.4, "Si": 3.6, "Ta": 5.86, "Y": 4.0, "Zr": 5.2}}, "run_times": ["r²SCAN+rVV10 relaxation, perturbation theory with a field and Allen–Feldman sums in our DFT code (104 atoms): 681 s on 16 vCPUs (AMD EPYC)."]}